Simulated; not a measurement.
{"formula": "Cs2HfBr6", "space_group": "Fm-3m", "property": "refractive index and optical absorption", "method": {"name": "r²SCAN+rVV10 by independent particles, moved to HSE06's gap, without excitons, local fields, phonons or spin–orbit coupling", "program": "dft", "known_error": "In our tests on 54 crystals with direct gaps over 1.2 eV, it missed the refractive index measured below the gap by 3% on average, while Abbe numbers were about a quarter too high, and absorption near the edge was often only half the measured."}, "notes": ["The onsets rest on HSE06's gap, which is too narrow in such halides, and leave out excitons, which lower a real edge and so take back part of that error. In our tests on five, that gap lay from 1.5 eV under the measured edge of absorption to 0.3 above it.", "Coordinates of k are in the reciprocal axes of the conventional cell.", "The remaining notes are on the crystal's structure and ground state.", "The gap of a halide in r²SCAN+rVV10 is typically 25 to 35% too narrow, by our tests.", "With spin–orbit coupling a gap in r²SCAN+rVV10 is usually too narrow, so it needn't be nearer the real one than the gap without."], "caution": "Some of these results are doubtful; see the notes after them.", "values": {"refractive_index_at_long_wavelengths": 1.88, "electronic_permittivity": 3.54, "refractive_index_at_589_nm": 1.93, "abbe_number": 24, "onset_of_direct_absorption_at_1_per_μm_eV": 4.53, "onset_above_band_gap_eV": 0.15, "onset_of_direct_absorption_at_10_per_μm_eV": 4.67, "direct_absorption_at_589_nm_per_μm": 0, "efficiency_of_an_ideal_solar_cell_0.5_μm_thick_by_direct_absorption_percent": 0.0}, "structure": {"cell": {"a": 10.764}, "sites": [["Cs", "8c", 0.25, 0.25, 0.25], ["Hf", "4a", 0, 0, 0], ["Br", "24e", 0.2427, 0, 0]], "relaxed_in": "r²SCAN+rVV10", "starting_structure": "a calculated one from the Materials Project"}, "ground_state": {"method": "r²SCAN+rVV10", "program": "dft", "energy_above_hull_meV_per_atom": 0, "magnetic_order": "none"}, "notes_on_the_results": {"notes": ["Every transition is moved up by 0.77 eV, which makes the least direct gap 4.39 eV, as in HSE06. That is also its band gap, to within 0.02 eV.", "The transition across r²SCAN+rVV10's least direct gap, at a point near k = (0.56, 0, 0), is forbidden or nearly so: its Kane energy 2|p|²/m is under 0.01 eV. The first transition at that point whose mean Kane energy is 1 eV or more lies 0.33 eV higher.", "Up to 11 eV, the mean ε₂, smoothed by 0.1 eV, has peaks of 4.8 at 4.9 eV, 4.2 at 5.3 eV and 5.3 at 8.8 eV.", "Spin–orbit coupling, which is left out, narrows the least direct gap by 0.17 eV, and may move the onsets by as much."]}, "run_times": {"this_property": ["HSE06 single point with band energies (9 atoms, 16 k-points, bands at 3 k-points): 9 s on 16 vCPUs (AMD EPYC).", "r²SCAN+rVV10 single point with independent-particle optics (9 atoms, 4×4×4 k-mesh, 102 bands, k·p interpolation between the k-points): 29 s on 4 vCPUs (Intel Xeon).", "r²SCAN+rVV10 single point with independent-particle optics (9 atoms, 4×4×4 k-mesh, 1 k-point for the optics, 31 empty bands): 31 s on 4 vCPUs (Intel Xeon).", "Together these used 6.4 vCPU-minutes."]}}